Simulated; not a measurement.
{"formula": "MnPd5Zn6", "space_group": "Immm", "property": "magnetic ground state among collinear orders", "method": {"name": "r²SCAN", "program": "dft", "known_error": "On metals of V to Ni other than oxides and halides in our tests, it told rightly whether a magnet has a net moment or is an antiferromagnet in 82 of 96, made strong magnets' net moments 14% too large on average, and gave moments to 13 of 22 that have no magnetic order. Its competing phases and elements may have used any of our builds. Put on one zero, their energies agreed within 0.13 meV per atom in nine of ten, but about one magnetic run in fifty ended in another state."}, "notes": ["The moments are spins alone, and a site's is that within a sphere whose radius is about 0.4 of its atom's shortest bond.", "A label such as Pd2 counts that element's sites, in the structure's order.", "Moments that are too large can reverse the polarisation's sign, as they do in iron.", "In our tests r²SCAN made most magnetic metals' net moments too large, a few by over half. A weak moment can be several times too large, and even a large one may not be real."], "caution": "Some of these results are doubtful; see the notes after them.", "values": {"magnetic_order": "ferromagnetic", "kind_of_order_is_decided_in_this_method": false, "net_moment_μB_per_formula_unit": 3.76, "magnetisation_T": 0.26, "site_moments_μB": {"Mn": 3.93, "Pd2": -0.04}, "spin_polarisation_at_fermi_level_percent": -13, "list_of_orders": [{"order": "parallel spins", "energy_meV_per_magnetic_atom": 0}, {"order": "spins opposed in none of the Mn–Mn pairs at 4.03 Å, none at 6.92 Å and half at 7.25 Å", "energy_meV_per_magnetic_atom": 16.3}, {"order": "spins opposed in none of the Mn–Mn pairs at 4.03 Å, none at 6.92 Å and all at 7.25 Å", "energy_meV_per_magnetic_atom": 25}, {"order": "spins opposed in none of the Mn–Mn pairs at 4.03 Å, all at 6.92 Å and half at 7.25 Å", "energy_meV_per_magnetic_atom": 30}, {"order": "spins opposed in all of the Mn–Mn pairs at 4.03 Å, none at 6.92 Å and half at 7.25 Å", "energy_meV_per_magnetic_atom": 97}]}, "structure": {"cell": {"a": 4.027, "b": 6.918, "c": 12.098}, "sites": [["Mn", "2a", 0, 0, 0], ["Pd", "2d", 0.5, 0, 0.5], ["Pd", "4i", 0, 0, 0.3282], ["Pd", "4j", 0.5, 0, 0.155], ["Zn", "4h", 0, 0.2359, 0.5], ["Zn", "8l", 0, 0.2576, 0.17]], "relaxed_in": "r²SCAN", "starting_structure": "a calculated one from the Alexandria database"}, "ground_state": {"method": "r²SCAN", "program": "dft", "energy_above_hull_meV_per_atom": 7}, "notes_on_the_results": {"notes": ["By their coarse meshes of k-points, the list's energies can be several meV off.", "The polarisation is averaged over about 0.1 eV, and is negative since it favours the minority spin.", "The magnetic order is undecided, since the lowest states are too close to rank with confidence. One of them has opposed spins and no net moment, and the values are for another.", "This is the lowest state found from six collinear starts. The list's distances and energies, per Mn, are from rougher runs with fewer k-points, on the structure relaxed from parallel spins. With the two compared states relaxed and with the full k-points, the best other state lies 2.9 meV per Mn higher. The best other state turns over less often than the simplest orders do, as with two layers up and two down, or unevenly, as with one spin in four. Against parallel spins, the lowest of the simplest lies at +18.8 meV per Mn with the full k-points. The list leaves out further states, from +125 up."]}}